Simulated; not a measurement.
{"material": "amorphous SiO₂/largely crystalline HfO₂ with an oxide layer of 75% Nb and 25% Sr", "family": "dipole layers between amorphous silica and largely crystalline hafnia", "design": {"dopant": "Sr", "codopant": "Nb", "share": 75}, "added_cations_1e14_per_cm2": {"Nb": 5.44, "Sr": 1.81}, "method": "Learned potentials made this structure. NEP89 quenched the two films, and PET-MAD relaxed them, and then, with every mass set to 25 u, melted the middle of the stack at 5000 K, held it at 3200 K for 4.5 ps, cooled it to 1400 K in 9 ps and then to 100 K, and relaxed it. r²SCAN at 500 eV (PAW, Γ point, dipole correction) then relaxed it for up to 12 steps, towards 0.12 eV/Å. Atoms tagged 0 stayed where the potentials put them, and those tagged 2 moved as one body. The undoped stacks' and crystalline oxides' values were calculated beforehand in the DFT code, with the same PAW files. A threshold shift is the vacuum step of a blank, which is the same stack with a layer of HfO₂, less this stack's.", "check_against_measurements": "This method missed its check: for six elements, differences between mean shifts were 0.32 V off, where 0.25 was allowed and predicting no change gives 0.44. That supports a large change's direction, and not its size. The other quantities are unchecked. No measured shift was compared for Nb. Measured with Sr alone, in other stacks: the most negative of five caps of unknown dose (Kirsch et al., Applied Physics Letters, 2008), whose shifts were 0.25 to 0.6 V in size (Sivasubramani et al., VLSI Symposium 2007).", "limits": "There is no silicon channel, gate metal or fixed charge, and the layer was put at the interface by hand. The potentials have no explicit long-range electrostatics. PET-MAD's energies favour large dipoles more than r²SCAN's do, so it probably exaggerates differences between layers. The slab's free faces can set its gap. The melt's height is fixed by an assumed volume for each oxide, which the added thickness mostly repeats.", "note": "This is one small glass. Its step scatters from glass to glass by 0.6 to 1.2 V, depending on the layer, so only the mean of many is a prediction. A state's shares are as the DFT code divides it among the atoms, and another division would give other shares.", "zero_of_the_shifts": "The blank only adds HfO₂ to HfO₂, which should shift nothing, yet its vacuum step lies 0.26 ± 0.05 V from that of the stack with no layer, for an unknown cause. So the zero of these shifts is unsure by about that much, and those from the blank were mostly more negative than the measured ones.", "threshold_shift_of_all_cells_V": {"mean": -0.516, "standard_error": 0.071, "cells": 128, "mean_from_the_stack_with_no_layer": -0.252}, "r2SCAN": {"vacuum_step_hafnia_less_silica_eV": -1.067, "slab_gap_eV": 3.082, "highest_filled_state_shares": {"O": 0.94, "Si": 0.0, "Hf": 0.04, "Nb": 0.01, "Sr": 0.0}, "lowest_empty_state_shares": {"O": 0.32, "Si": 0.0, "Hf": 0.03, "Nb": 0.65, "Sr": 0.0}, "threshold_shift_V": -0.504, "largest_force_left_eV_per_angstrom": 0.094, "dopants": {"Nb": {"effective_coordination_number": 4.53, "oxygen_bond_angstrom": 1.929, "share_of_its_oxygens_on_Si": 0.21, "share_of_its_oxygens_on_Hf": 0.46}, "Sr": {"effective_coordination_number": 5.41, "oxygen_bond_angstrom": 2.554, "share_of_its_oxygens_on_Si": 0.18, "share_of_its_oxygens_on_Hf": 0.45}}, "Si_O_Si_bridges": 45, "oxygens_on_one_Si": 6, "O_O_bonds": 0}, "structure_from_the_learned_potentials": {"cell_angstrom": [10.5, 10.5, 30.0], "elements": "O Si Si O O Si Si O O Si O O O O O O Si Si O O O O O Si O O O O O Si O O Si Si Si O O O O O Si O Si O O Si O Si O O O O O O Si Si Si O Si O Si O O O O O Si Si Si O O O O O O O Hf O O Hf Hf O Hf O Hf O O Hf O O O Hf O O Hf O Hf O O Hf O O O O Hf O O O Hf Hf O O O Hf O Hf O Hf O O O Hf O Hf O Hf O O O Hf O O Hf O O Hf O Hf O O O Hf O O O Nb O O O Sr Sr Nb O O O Nb O O Nb O Nb O Nb O O O O O O", "tags": "0111011010010010000011001111000001011000110100110100011000110100110110001221211212112121121222211112112222122112222121112112211212111221221121221111111111111111111111111", "positions_angstrom": [[3.617, 1.126, 7.564], [1.632, 1.417, 10.928], [7.076, 1.36, 11.126], [7.206, 10.202, 11.498], [2.63, 7.328, 5.737], [6.864, 6.395, 12.1], [2.606, 3.962, 12.326], [6.095, 4.151, 5.974], [0.299, 7.95, 15.215], [1.507, 3.139, 6.36], [9.418, 0.23, 6.191], [1.866, 7.811, 10.272], [2.141, 4.634, 6.121], [0.182, 6.115, 6.183], [6.147, 2.384, 10.17], [10.441, 2.784, 6.027], [6.279, 2.517, 6.164], [1.749, 6.162, 6.513], [7.219, 9.412, 7.042], [8.988, 1.961, 8.114], [4.291, 0.752, 12.58], [8.571, 1.487, 10.55], [2.459, 2.173, 5.463], [8.832, 9.543, 7.143], [6.483, 5.264, 13.174], [4.164, 8.996, 11.078], [8.916, 8.229, 10.653], [9.567, 9.466, 12.887], [9.32, 8.074, 6.747], [2.61, 7.685, 8.832], [4.846, 8.746, 6.504], [6.202, 2.205, 7.763], [6.778, 5.261, 6.964], [8.275, 8.999, 11.952], [9.443, 6.507, 7.119], [0.423, 1.178, 9.908], [6.58, 1.996, 12.54], [1.699, 2.822, 7.954], [9.465, 6.393, 8.75], [7.808, 2.2, 5.712], [1.419, 6.691, 11.4], [5.546, 6.782, 11.233], [3.26, 8.761, 6.28], [10.488, 6.067, 11.038], [5.09, 1.649, 5.447], [9.194, 1.832, 6.489], [2.957, 1.617, 10.036], [3.385, 9.93, 12.217], [9.324, 9.931, 8.642], [7.937, 5.839, 10.99], [3.969, 6.852, 9.146], [2.619, 8.9, 7.758], [6.53, 4.688, 8.464], [1.906, 0.018, 11.707], [5.0, 2.203, 12.9], [3.077, 2.262, 8.591], [6.088, 8.315, 7.41], [6.265, 6.781, 6.92], [9.174, 6.648, 10.32], [1.581, 2.75, 11.886], [3.602, 1.123, 5.933], [4.18, 3.45, 12.117], [8.343, 5.433, 6.62], [1.749, 6.509, 8.12], [7.44, 7.814, 12.725], [9.019, 6.31, 17.035], [5.746, 3.326, 8.841], [9.448, 0.957, 9.297], [4.928, 7.785, 10.173], [5.972, 8.356, 9.042], [3.092, 10.142, 5.43], [4.138, 3.494, 8.691], [8.938, 0.778, 18.876], [0.224, 7.894, 22.546], [0.272, 9.645, 24.501], [6.559, 7.916, 18.933], [1.638, 9.644, 23.026], [2.077, 10.054, 17.181], [6.419, 0.703, 19.04], [6.887, 2.637, 23.045], [7.853, 6.178, 19.174], [5.476, 0.892, 22.556], [2.586, 9.513, 19.048], [1.344, 2.552, 20.858], [9.479, 4.388, 24.137], [1.357, 6.277, 20.865], [8.331, 9.641, 24.567], [7.754, 2.43, 19.13], [8.74, 4.289, 18.955], [7.998, 4.387, 22.758], [9.051, 7.922, 18.901], [6.887, 6.138, 23.044], [3.074, 9.642, 24.561], [8.333, 6.141, 24.566], [1.638, 2.643, 23.024], [6.605, 9.55, 20.977], [5.158, 7.847, 20.412], [4.034, 2.767, 20.485], [1.214, 4.378, 19.045], [6.89, 9.639, 23.04], [6.155, 4.879, 15.763], [3.987, 6.136, 20.684], [5.517, 2.637, 24.517], [5.472, 4.386, 22.558], [1.637, 6.144, 23.026], [2.753, 7.894, 22.742], [6.14, 4.957, 18.745], [8.002, 7.889, 22.753], [9.477, 7.89, 24.136], [5.119, 4.487, 20.479], [4.108, 9.547, 20.63], [5.473, 7.883, 22.558], [8.332, 2.637, 24.57], [9.479, 0.89, 24.135], [5.518, 6.135, 24.517], [10.4, 7.902, 20.5], [0.222, 4.392, 22.545], [5.018, 0.896, 20.455], [6.853, 2.919, 17.374], [9.568, 1.843, 16.364], [0.274, 2.643, 24.502], [2.57, 2.686, 18.924], [6.561, 2.742, 20.768], [4.22, 4.391, 24.139], [5.516, 9.639, 24.508], [10.315, 4.282, 20.442], [6.633, 6.127, 20.903], [2.756, 0.891, 22.74], [9.776, 9.421, 17.033], [4.22, 7.89, 24.139], [3.653, 7.8, 18.831], [2.62, 4.267, 13.932], [10.431, 0.924, 20.432], [2.751, 4.396, 22.743], [0.273, 6.141, 24.503], [7.774, 9.604, 19.371], [0.226, 0.897, 22.545], [4.222, 0.89, 24.137], [9.286, 9.636, 20.766], [1.423, 6.106, 16.992], [8.004, 0.89, 22.75], [2.454, 6.128, 19.152], [3.075, 2.642, 24.553], [3.075, 6.144, 24.558], [1.75, 2.894, 16.667], [10.374, 7.508, 17.091], [9.316, 6.12, 20.626], [4.869, 2.634, 14.43], [1.327, 9.637, 20.713], [8.444, 4.008, 15.792], [3.326, 0.948, 15.554], [4.806, 4.992, 14.31], [3.423, 0.823, 19.162], [1.046, 7.819, 18.76], [0.132, 4.592, 14.981], [0.763, 9.091, 13.826], [0.814, 0.152, 14.974], [2.836, 9.398, 13.657], [5.22, 3.986, 17.25], [4.195, 2.447, 17.411], [1.701, 4.534, 15.804], [4.22, 6.565, 13.974], [0.19, 0.559, 16.878], [9.265, 2.552, 20.688], [2.383, 5.368, 11.543], [1.239, 7.568, 12.732], [3.775, 4.805, 16.062], [3.718, 4.544, 18.695], [0.907, 1.274, 18.654]]}, "structure_after_r2SCAN": {"cell_angstrom": [10.5, 10.5, 30.0], "elements": "O Si Si O O Si Si O O Si O O O O O O Si Si O O O O O Si O O O O O Si O O Si Si Si O O O O O Si O Si O O Si O Si O O O O O O Si Si Si O Si O Si O O O O O Si Si Si O O O O O O O Hf O O Hf Hf O Hf O Hf O O Hf O O O Hf O O Hf O Hf O O Hf O O O O Hf O O O Hf Hf O O O Hf O Hf O Hf O O O Hf O Hf O Hf O O O Hf O O Hf O O Hf O Hf O O O Hf O O O Nb O O O Sr Sr Nb O O O Nb O O Nb O Nb O Nb O O O O O O", "tags": "0111011010010010000011001111000001011000110100110100011000110100110110001221211212112121121222211112112222122112222121112112211212111221221121221111111111111111111111111", "positions_angstrom": [[3.617, 1.126, 7.564], [1.636, 1.385, 10.906], [7.074, 1.346, 11.118], [7.199, 10.185, 11.474], [2.63, 7.328, 5.737], [6.862, 6.364, 12.057], [2.623, 3.946, 12.233], [6.095, 4.151, 5.974], [0.27, 7.878, 15.072], [1.507, 3.139, 6.36], [9.418, 0.23, 6.191], [1.838, 7.816, 10.246], [2.141, 4.634, 6.121], [0.182, 6.115, 6.183], [6.147, 2.365, 10.16], [10.441, 2.784, 6.027], [6.279, 2.517, 6.164], [1.749, 6.162, 6.513], [7.219, 9.412, 7.042], [8.988, 1.961, 8.114], [4.304, 0.731, 12.503], [8.572, 1.48, 10.552], [2.459, 2.173, 5.463], [8.832, 9.543, 7.143], [6.486, 5.203, 13.094], [4.159, 8.976, 11.044], [8.89, 8.209, 10.612], [9.567, 9.419, 12.815], [9.32, 8.074, 6.747], [2.61, 7.685, 8.832], [4.846, 8.746, 6.504], [6.202, 2.205, 7.763], [6.778, 5.261, 6.964], [8.258, 8.971, 11.914], [9.443, 6.507, 7.119], [0.424, 1.157, 9.895], [6.585, 1.984, 12.537], [1.699, 2.822, 7.954], [9.465, 6.393, 8.75], [7.808, 2.2, 5.712], [1.438, 6.655, 11.347], [5.542, 6.752, 11.202], [3.26, 8.761, 6.28], [10.487, 6.05, 11.037], [5.09, 1.649, 5.447], [9.194, 1.832, 6.489], [2.962, 1.582, 10.018], [3.394, 9.906, 12.186], [9.324, 9.931, 8.642], [7.939, 5.814, 10.958], [3.969, 6.852, 9.146], [2.619, 8.9, 7.758], [6.53, 4.688, 8.464], [1.907, -0.013, 11.686], [4.993, 2.175, 12.881], [3.077, 2.262, 8.591], [6.088, 8.315, 7.41], [6.265, 6.781, 6.92], [9.177, 6.632, 10.313], [1.594, 2.725, 11.849], [3.602, 1.123, 5.933], [4.198, 3.423, 12.07], [8.343, 5.433, 6.62], [1.749, 6.509, 8.12], [7.429, 7.782, 12.689], [8.941, 6.19, 16.792], [5.746, 3.326, 8.841], [9.445, 0.954, 9.296], [4.932, 7.774, 10.161], [5.972, 8.356, 9.042], [3.092, 10.142, 5.43], [4.138, 3.494, 8.691], [8.835, 0.647, 18.62], [0.068, 7.758, 22.327], [0.116, 9.51, 24.282], [6.444, 7.772, 18.715], [1.482, 9.508, 22.807], [1.937, 9.892, 17.019], [6.305, 0.572, 18.797], [6.731, 2.501, 22.826], [7.742, 6.029, 18.971], [5.32, 0.756, 22.337], [2.463, 9.373, 18.88], [1.194, 2.423, 20.648], [9.323, 4.252, 23.918], [1.215, 6.143, 20.653], [8.175, 9.506, 24.347], [7.64, 2.298, 18.897], [8.649, 4.162, 18.736], [7.842, 4.251, 22.539], [8.936, 7.782, 18.67], [6.731, 6.002, 22.825], [2.918, 9.506, 24.342], [8.177, 6.005, 24.347], [1.482, 2.507, 22.804], [6.465, 9.428, 20.738], [5.032, 7.71, 20.191], [3.891, 2.62, 20.303], [1.108, 4.247, 18.843], [6.734, 9.503, 22.821], [6.109, 4.844, 15.628], [3.858, 5.998, 20.477], [5.361, 2.501, 24.298], [5.316, 4.251, 22.339], [1.481, 6.008, 22.807], [2.597, 7.758, 22.523], [6.05, 4.784, 18.555], [7.846, 7.753, 22.534], [9.321, 7.754, 23.917], [4.987, 4.337, 20.271], [3.973, 9.413, 20.43], [5.317, 7.747, 22.338], [8.176, 2.501, 24.351], [9.323, 0.755, 23.916], [5.362, 6.0, 24.298], [10.26, 7.768, 20.294], [0.066, 4.257, 22.326], [4.904, 0.76, 20.228], [6.811, 2.806, 17.115], [9.522, 1.764, 16.142], [0.118, 2.507, 24.283], [2.462, 2.556, 18.734], [6.419, 2.595, 20.533], [4.064, 4.255, 23.919], [5.361, 9.504, 24.288], [10.19, 4.143, 20.223], [6.496, 5.993, 20.683], [2.6, 0.756, 22.521], [9.64, 9.312, 16.82], [4.064, 7.754, 23.919], [3.544, 7.668, 18.626], [2.625, 4.323, 13.811], [10.288, 0.791, 20.223], [2.596, 4.26, 22.523], [0.117, 6.005, 24.284], [7.647, 9.471, 19.133], [0.07, 0.761, 22.325], [4.066, 0.754, 23.918], [9.134, 9.505, 20.535], [1.337, 5.996, 16.827], [7.848, 0.754, 22.531], [2.346, 5.992, 18.961], [2.919, 2.507, 24.334], [2.919, 6.008, 24.339], [1.731, 2.77, 16.528], [10.263, 7.414, 16.912], [9.179, 5.99, 20.416], [4.809, 2.567, 14.408], [1.181, 9.51, 20.519], [8.379, 3.893, 15.48], [3.332, 0.741, 15.494], [4.776, 5.022, 14.2], [3.323, 0.68, 18.927], [0.93, 7.694, 18.576], [0.133, 4.435, 14.787], [0.767, 9.041, 13.726], [0.793, 0.094, 14.836], [2.868, 9.37, 13.622], [5.15, 3.849, 17.052], [4.163, 2.305, 17.256], [1.661, 4.422, 15.678], [4.309, 6.643, 13.96], [0.074, 0.46, 16.72], [9.118, 2.414, 20.463], [2.408, 5.326, 11.402], [1.335, 7.499, 12.698], [3.724, 4.743, 15.934], [3.616, 4.403, 18.503], [0.799, 1.15, 18.471]]}, "run_times": ["melt and quench of 2 cells with the learned potential PET-MAD, 64 runs (169 atoms): 2,205 to 4,944 s each on 4 vCPUs (AMD EPYC, Intel Xeon).", "r²SCAN relaxation, 128 runs (169 atoms): 111 to 1,099 s each on 16 vCPUs (AMD EPYC, Intel Xeon).", "HSE06 single point, 4 runs (169 atoms): 455 to 618 s each on 16 vCPUs (AMD EPYC)."]}